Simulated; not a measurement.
{"fragment": "Cu(cod)", "formula": "CuC8H12", "abbreviations": {"cod": "1,5-cyclooctadiene, C8H12"}, "face": "η₂-CuAl(001)", "about": "Part of a network of reactions for the thermal atomic layer deposition of CuAl on itself. The slab was cut from the crystal at rev-vdW-DF2's lattice (a = 12.064, b = 4.085, c = 6.914 Å), and is 11.3 Å thick, with its lowest 70% of atoms held and Al and Cu outermost. That cell is monoclinic, with β = 124.9°. In rev-vdW-DF2 it had the lowest surface energy of 43 endings of 6 low-index faces that aren't polar, each in its smallest cell, at chemical potentials midway between those of the film's equilibria with its two neighbouring solids. In rev-vdW-DF2's tests of this slab with Cl, CO and an adatom, a finer k-mesh than the energies' moved an energy of adsorption by up to 0.02 eV (1.6%), a wider cell (where the site was the same) by 0.01 eV (1.1%), and more held layers by 0.05 eV (3.6%), where the percentages are of those energies' mean size. The film is taken to be this form of the crystal, though it may grow in another, or be amorphous.", "method": "Plane-wave PAW DFT. rev-vdW-DF2 made the structures and vibrations, from starts that learned potentials proposed, and r²SCAN+rVV10, optB88-vdW and RPBE are single points on those structures. optB88-vdW is close kin to rev-vdW-DF2, so their agreement shows little, and RPBE has no dispersion, so it binds large fragments too weakly. A star marks what is adsorbed. Each fragment is alone in its cell on a clean face, where a film that grows is crowded and rough. Energies are electronic, with no zero-point energy unless they say so. The slab is Al60Cu55, with its lowest 80 atoms held, in a cell of 1.23 nm² by 30 Å, with a dipole correction. Its k-mesh is 2×2 shifted for structures and 3×3 shifted for energies, which are extrapolated from a Gaussian smearing of 0.2 eV. Each energy had a search for lower electronic states. rev-vdW-DF2's also tested for a magnet, and the other methods have spin only where it found one. Free molecules and solids were relaxed in rev-vdW-DF2 too, in cells and meshes of their own, and each method has one cutoff for them and the slab. Atoms count as bonded within 1.22 times the sum of their covalent radii plus 0.1 Å, and hollows of different stacking aren't told apart. Wavenumbers are with the slab held still, so by the reduced mass the stretch of a bond to one of its atoms is too low, by up to about half where that atom is much the lighter.", "search": "The learned potential PET-MAD relaxed 112 starts, which were made by docking it at random sites. It then tried 96 changes to the lowest. Another learned potential relaxed 144 more starts. DFT relaxed 5 of the proposed structures.", "known_errors": ["Against 9 binding energies of H, O and small molecules on Ru, Rh and Ir, derived from measurements, the mean absolute error was 0.33 eV (29% of the mean size) in rev-vdW-DF2, 0.49 (43%) in r²SCAN+rVV10, 0.33 (29%) in optB88-vdW and 0.29 (25%) in RPBE. In rev-vdW-DF2, all of them were too strong. RPBE's error is mostly that of NH₃ and two alkanes, which it binds too weakly or not at all. In rev-vdW-DF2, 7 differences between them of over 0.2 eV (0.61 on average) were 25% off, and 100% had the right sign. So rev-vdW-DF2 missed our pass mark (0.2 eV and 25%, with differences under 50% off and 85% right in sign). Trends between faces are barely tested. No measured case had a halogen, a precursor or a large ligand, or was on Mo or a compound.", "In all 26 whole reactions that were checked against tabulated enthalpies (of metal halides, carbonyls and RuO₄), all four methods put the way from the gaseous precursor to the film too far uphill, by a mean 1.6 to 1.9 eV a molecule (47% to 57% of the mean size). Their spread doesn't show this error, and how it's shared among the steps is unknown.", "A random 75 early fragments were searched again, about three times as hard and from another seed. In rev-vdW-DF2 that found a state over 0.1 eV lower (3% of a mean formation energy) in 6 of them, by at most 0.8 eV. The larger ones among them had had about 50 to 65 starts on PET-MAD, where later ones have 112."], "first_starts_that_became_something_else_on_PET-MAD": {"Cu([CH]1[CH2][CH2][CH]2[CH][CH2][CH2][CH]12)*": 5}, "formation_energy_eV": {"reaction": "Cu(solid) + 8 CH4(g) → Cu(cod)* + 10 H2(g)", "rev-vdW-DF2": 7.22, "r²SCAN+rVV10": 8.08, "optB88-vdW": 7.17, "RPBE": 9.63, "range": "2.46 eV, 31% of their mean size (0.91 eV without RPBE)", "signs": "agree"}, "in_rev-vdW-DF2": {"bonded": "Cu to 3 Al and 2 Cu; C to 1 Al (×2)", "bonds_to_the_slab_Å": {"Cu1–Al(s)": [2.47, 2.54, 2.58], "Cu1–Cu(s)": [2.52, 2.55], "C2–Al(s)": [2.25], "C4–Al(s)": [2.35]}, "own_bonds_Å": {"Cu1–C2": 2.15, "Cu1–C4": 2.1, "C2–C4": 1.53, "C4–C6": 1.53, "C6–C9": 1.54, "Cu1–C12": 2.21, "C9–C12": 1.51, "Cu1–C14": 2.19, "C12–C14": 1.38, "C14–C16": 1.51, "C2–C19": 1.54, "C16–C19": 1.54}, "bader_charge_e": -1.09, "bader_charges_e": {"Cu1": -0.13, "C2": -0.53, "C4": -0.45, "C6": 0.06, "C9": 0.05, "C12": -0.09, "C14": -0.11, "C16": 0.04, "C19": 0.06}, "work_function_eV": {"clean": 4.09, "with_it": 3.44}, "d_band_centre_of_the_bonded_atoms_when_clean_eV": -3.68, "largest_move_of_a_slab_atom_Å": 0.39, "wavenumbers_cm-1": "54 64 68 116 122 133 150 195 213 234 282 303 323 384 425 461 497 614 647 706 753 785 828 841 854 893 943 968 974 1006 1017 1047 1080 1119 1154 1174 1194 1209 1220 1247 1254 1297 1300 1324 1333 1367 1410 1431 1435 1462 1528 2812 2849 2878 2891 2926 2933 2937 2953 2960 2986 2988 3039", "poses_and_their_eV_above_it_on_the_structures_mesh": [["Cu to 3 Al and 2 Cu; C to 1 Al (×2)", 0.0], ["Cu to 3 Al and 2 Cu; C to 1 Al (×2)", 0.03]], "structure_Å": "Cu1 0.00 0.00 1.24; C2 -1.61 -1.01 2.24; H3 -2.60 -1.46 1.99; C4 -1.78 0.50 2.22; H5 -2.81 0.72 1.87; C6 -1.49 1.36 3.45; H7 -1.55 2.41 3.15; H8 -2.27 1.21 4.22; C9 -0.10 1.11 4.09; H10 0.26 2.04 4.54; H11 -0.19 0.38 4.91; C12 0.96 0.62 3.13; H13 1.69 1.36 2.78; C14 1.25 -0.71 2.89; H15 2.24 -0.94 2.45; C16 0.50 -1.89 3.45; H17 0.75 -2.76 2.82; H18 0.88 -2.12 4.46; C19 -1.03 -1.74 3.46; H20 -1.47 -2.75 3.49; H21 -1.38 -1.25 4.39; Cu(s) -0.15 -0.03 -1.30; Al(s) -1.52 1.62 0.17; Al(s) 2.06 -0.36 -0.21; Cu(s) 1.01 1.90 -0.08; Al(s) -1.27 -2.01 0.25"}, "run_times": ["a search for a fragment's poses with the learned potential PET-MAD (136 atoms): 1,245 s on 16 vCPUs (Intel Xeon).", "relaxations with a learned potential, and not DFT (136 atoms): 39 s on one shared H100.", "rev-vdW-DF2 relaxation of a slab, 6 runs (115 to 136 atoms): 109 to 541 s each on 16 vCPUs (AMD EPYC, Intel Xeon).", "rev-vdW-DF2 single point on a slab, with a search for lower electronic states, 3 runs (115 to 136 atoms): 36 to 929 s each on 16 vCPUs (AMD EPYC).", "r²SCAN+rVV10 single point on a slab, with a search for lower electronic states, 2 runs (115 to 136 atoms): 228 to 535 s each on 16 vCPUs (AMD EPYC, Intel Xeon).", "optB88-vdW single point on a slab, with a search for lower electronic states, 2 runs (115 to 136 atoms): 115 to 135 s each on 16 vCPUs (AMD EPYC, Intel Xeon).", "RPBE single point on a slab, with a search for lower electronic states, 2 runs (115 to 136 atoms): 85 to 106 s each on 16 vCPUs (AMD EPYC).", "rev-vdW-DF2 force constants of an adsorbate by finite differences in the DFT code, 4 runs (136 atoms): 807 to 1,660 s each on 16 vCPUs (AMD EPYC, Intel Xeon)."]}